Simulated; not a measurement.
{"formula": "Hf3TiN4", "space_group": "R-3m", "property": "surface energy and work function", "of": {"face": "(1 0 -1 1)", "terminations": ["Hf, with Hf at 0.67 Å, N at 1.02 Å and N at 1.70 Å beneath it as cut", "Hf, with N at 1.02 Å and N at 1.70 Å beneath it as cut"]}, "method": {"name": "r²SCAN on a slab", "program": "dft", "known_error": "In our r²SCAN tests, work functions were 0.2 eV too low on average and up to 0.7 (37 faces of 16 crystals), and five elements' mean surface energies within 21% of measurement; compounds' are untested."}, "notes": ["The surface stress is rough: in our test on one face of a metal, it went from 0.8 to 1.9 N/m with the mesh and the thickness.", "The cut isn't flat, but goes round some atoms.", "The cut breaks 33.8 Hf–Hf (3.16 to 3.22 Å), 27.6 Hf–N (2.22 to 2.26 Å), 12.3 Hf–Ti (3.08 Å), 6.1 Ti–N (2.19 Å) and 6.1 Ti–Ti (3.16 Å) bonds per nm², for the two new faces together.", "The slab's two sides differ, so its energy and stress are their means, and any pair of numbers is in the order of the terminations.", "The slab is bare and stoichiometric. A learned potential (PET-OMat) chose its cut and starting positions, from which r²SCAN relaxed it, with its middle held. A reconstruction may have been missed, and no other thickness was tried.", "The values leave out spin–orbit coupling."], "values": {"mean_surface_energy_J_per_m2": 2.77, "work_function_eV": [3.74, 4.07], "mean_tensile_surface_stress_averaged_over_directions_N_per_m": 0.6, "outer_atoms_move_out_from_slab_middle_A": [{"Hf": -0.2}, {"Hf": -0.26}]}, "structure": {"cell": {"a": 3.161, "c": 30.784}, "sites": [["Hf", "3a", 0, 0, 0], ["Hf", "6c", 0, 0, 0.2471], ["Ti", "3b", 0, 0, 0.5], ["N", "6c", 0, 0, 0.1274], ["N", "6c", 0, 0, 0.3764]], "relaxed_in": "r²SCAN", "starting_structure": "a calculated one from the Alexandria database", "slab": {"atoms": 32, "thickness_A": 10.9, "surface_cell": {"a": 3.16, "b": 10.42, "gamma": 98.7}}}, "ground_state": {"method": "r²SCAN", "program": "dft", "energy_above_hull_meV_per_atom": 43, "magnetic_order": "none"}, "notes_on_the_results": {"notes": ["Another cut of this face gives 2.45 J/m², as the mean of its two sides."]}, "run_times": {"this_property": ["The learned potential PET-OMat, first guess at the structure, which DFT may not use (8 atoms): 9 s on 4 vCPUs (AMD EPYC).", "The learned potential PET-OMat, screening and relaxations of candidate slabs, 3 runs (at most 112 atoms): from 26 s (1 face) to 1.9 min (13 faces) on 16 vCPUs, summing to 3.3 min.", "r²SCAN relaxation in a fixed cell (40 atoms, 36 k-points, cell with vacuum, 6 steps): 30 s on 16 vCPUs (AMD EPYC).", "r²SCAN single point (40 atoms, 90 k-points, cell with vacuum): 4 s on one H100 GPU.", "r²SCAN single point (8 atoms, 2,700 k-points): 1.9 min on 4 vCPUs (Intel Xeon Platinum 8488C).", "r²SCAN relaxation in a fixed cell, 4 runs (32 atoms, cell with vacuum): from 52 s (84 k-points, 6 steps) to 2.1 min (48 k-points, 8 steps) on 16 vCPUs (AMD EPYC), summing to 5.7 min.", "r²SCAN single point, 6 runs: from 41 s (8 atoms, 2,592 k-points) to 2.5 min (32 atoms, 108 k-points, cell with vacuum) on 16 vCPUs (AMD EPYC), summing to 7.8 min.", "Together these used 4.7 vCPU-hours and 4 s of an H100.", "These runs were for 5 cuts of its faces together."]}}